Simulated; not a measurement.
{"material": "amorphous Al₇₆La₂₄ oxide", "family": "silicate glasses and oxynitrides", "design": {"base": "Al", "second": "La", "second_percent": 24, "third": null, "third_percent": 0, "fourth": null, "fourth_percent": 0, "nitrogen": 0}, "nominal_atomic_percent": {"Al": 30.4, "La": 9.6, "O": 60.0}, "method": "One cell of this glass, which learned potentials quenched from the melt and DFT then relaxed. One cell's values scatter about the glass's. Springs kept the hot anions from pairing. So fast a quench leaves more disorder than a real glass has, and the composition may really crystallise or unmix. VASP then calculated the cells in r²SCAN+rVV10 at one k-point, without spin. A cell counts as relaxed if no force is over 0.15 eV/Å. A learned potential proposes how the ions follow a strain or a field, and directions in which it slides are pinned. That can leave one cell's modulus a fifth too high. The moduli are Voigt's averages, an upper bound. Neighbours are counted within 1.32 times the cation's usual distance to its three nearest anions, and their means are over the cations. The mean bond length averages each kind of bond's median. The formation energy is from the elements' crystals and molecules, whose runs had their own cutoff and k-meshes, with no correction. The electrons' responses are plain r²SCAN's. The spectrum is of independent electrons on a finer mesh, with the empty bands raised by HSE06's shift. Tauc's line is fitted where α is 30,000 to 200,000 per cm, and no gap is given where it ends well below the cells' lowest transitions. The index is at 633 nm, from ε∞ in a finite field, with that spectrum's dispersion.", "check_against_measurements": {"summary": "Against measurements on dense films and bulk glasses of oxides and oxynitrides, this method's mean error, and its root-mean-square error in a change, were: density 1% low and 5% (45 cases); Young's modulus 18% low and 21% (29 cases); index 1% high and 3% (34 cases); dielectric constant κ 3% low and 37% (76 cases); Tauc gap 13% low and 23% (31 cases, and 1 with no value). Over amorphous materials of all sorts, they were 1% high and 2% for 50 bond lengths, and 1% high and 13% for 53 coordination numbers. No formation energy or thermal conductivity was compared.", "properties": {"density": {"bar": "met", "least_change_taken_as_resolved": "12%"}, "Young's modulus": {"bar": "missed, with an error in a change of 21% (23% among films), against a bar of 11% and 64% for predicting no change", "least_change_taken_as_resolved": "26%"}, "refractive index": {"bar": "missed, with an error in a change of 4.1% among films, against a bar of 3.5% and 19% for predicting no change", "least_change_taken_as_resolved": "7%"}, "dielectric constant κ": {"bar": "missed, with an error in a change of 37% (45% among films), against a bar of 15% and 90% for predicting no change", "least_change_taken_as_resolved": "57%"}, "Tauc gap": {"bar": "missed, with an error in a change of 23%, against a bar of 9% and 39% for predicting no change", "least_change_taken_as_resolved": "26%"}, "mean bond length": {"bar": "missed, with an error in a change of 2.7% among films, against a bar of 2% and 22% for predicting no change", "least_change_taken_as_resolved": "4%"}, "mean coordination number": {"bar": "missed, with an error in a change of 13% (15% among films), against a bar of 10% and 69% for predicting no change", "least_change_taken_as_resolved": "17%"}}}, "atoms_in_the_cell": {"Al": 30, "La": 10, "O": 60}, "density_g_per_cm3": 4.198, "youngs_modulus_gpa": 115.064, "mean_coordination": 5.15, "mean_bond_length_angstrom": 2.057, "formation_energy_ev_per_atom": -3.39, "bulk_modulus_gpa": 89.627, "shear_modulus_gpa": 44.736, "failures": [], "structure_from_the_learned_potential": {"cubic_cell_side_angstrom": 10.777, "positions_angstrom": {"Al": [[7.528, 8.402, 4.266], [8.348, 0.88, 8.27], [6.73, 0.131, 5.408], [7.466, 7.932, 10.487], [6.291, 2.689, 10.494], [8.93, 9.34, 1.662], [1.607, 6.075, 0.459], [10.71, 9.099, 3.678], [0.485, 10.447, 8.408], [10.617, 1.463, 4.171], [6.762, 0.224, 1.931], [0.811, 10.32, 0.718], [8.821, 1.611, 0.609], [1.66, 8.074, 6.249], [7.647, 5.649, 6.027], [3.128, 4.005, 0.274], [2.587, 5.972, 8.214], [9.861, 6.683, 0.674], [0.253, 2.39, 7.032], [6.875, 5.434, 1.029], [5.754, 5.947, 3.947], [4.47, 8.788, 4.5], [3.423, 0.306, 2.54], [5.438, 1.636, 7.335], [0.076, 5.416, 6.269], [2.047, 2.885, 4.036], [8.179, 2.901, 5.926], [4.037, 4.142, 5.936], [0.576, 2.35, 1.02], [2.662, 8.556, 9.91]], "La": [[9.266, 4.422, 9.242], [2.077, 6.291, 3.525], [3.56, 1.053, 10.059], [2.752, 0.32, 5.956], [9.507, 4.442, 3.109], [5.715, 2.724, 3.594], [5.143, 9.042, 7.813], [5.914, 5.363, 8.598], [4.785, 8.463, 1.475], [8.696, 8.2, 7.658]], "O": [[0.059, 9.342, 1.908], [3.327, 8.441, 5.866], [8.22, 6.493, 9.425], [9.326, 6.233, 6.498], [1.369, 6.45, 6.954], [2.692, 5.266, 9.845], [4.362, 7.004, 3.738], [6.091, 4.953, 2.512], [4.934, 0.254, 1.618], [6.644, 1.978, 5.801], [2.978, 4.246, 4.523], [6.991, 8.838, 9.092], [3.34, 9.564, 3.366], [5.503, 4.712, 5.171], [2.528, 4.974, 1.591], [8.135, 1.843, 9.74], [5.07, 10.222, 5.571], [1.297, 9.733, 9.861], [8.523, 5.823, 1.419], [3.289, 1.664, 3.655], [6.655, 6.84, 7.059], [8.987, 8.654, 3.327], [4.108, 9.511, 10.118], [7.006, 4.287, 10.481], [7.267, 6.69, 4.513], [2.475, 7.631, 0.592], [9.173, 8.247, 0.281], [1.075, 9.431, 7.132], [8.069, 4.331, 4.883], [0.384, 4.965, 4.611], [0.336, 6.363, 1.889], [9.132, 2.209, 4.458], [5.535, 2.478, 8.89], [10.587, 0.92, 0.288], [7.073, 9.284, 1.133], [1.905, 2.782, 0.017], [0.198, 4.078, 7.426], [4.108, 0.402, 7.88], [7.614, 4.246, 7.343], [1.044, 2.186, 5.395], [3.804, 5.087, 7.36], [0.123, 5.981, 10.194], [0.772, 7.952, 4.7], [8.643, 0.287, 1.785], [0.343, 10.636, 4.339], [4.158, 2.435, 6.29], [4.596, 3.087, 0.391], [2.231, 0.361, 1.28], [7.751, 9.44, 5.669], [6.011, 8.823, 3.536], [9.259, 2.016, 7.145], [1.165, 1.229, 7.964], [9.745, 3.165, 0.914], [6.816, 0.361, 7.528], [6.699, 0.648, 3.665], [3.116, 7.615, 8.534], [0.717, 2.476, 2.857], [9.531, 10.374, 8.469], [6.971, 1.942, 1.204], [6.112, 6.838, 0.266]]}}, "structure_relaxed_by_dft": {"cubic_cell_side_angstrom": 10.771, "positions_angstrom": {"Al": [[7.531, 8.4, 4.257], [8.332, 0.878, 8.267], [6.739, 0.144, 5.413], [7.468, 7.936, 10.482], [6.296, 2.675, 10.476], [8.932, 9.342, 1.661], [1.623, 6.068, 0.473], [10.713, 9.088, 3.675], [0.483, 10.427, 8.4], [10.592, 1.448, 4.168], [6.762, 0.233, 1.949], [0.811, 10.311, 0.706], [8.806, 1.607, 0.617], [1.664, 8.057, 6.245], [7.656, 5.66, 6.035], [3.131, 3.99, 0.287], [2.581, 5.95, 8.217], [9.877, 6.691, 0.686], [0.247, 2.383, 7.03], [6.88, 5.426, 1.026], [5.769, 5.932, 3.945], [4.476, 8.789, 4.488], [3.409, 0.316, 2.531], [5.426, 1.63, 7.317], [0.079, 5.402, 6.265], [2.007, 2.907, 4.041], [8.165, 2.903, 5.926], [4.034, 4.132, 5.932], [0.566, 2.343, 1.019], [2.663, 8.543, 9.9]], "La": [[9.248, 4.435, 9.257], [2.101, 6.291, 3.531], [3.544, 1.07, 10.02], [2.74, 0.319, 5.927], [9.481, 4.433, 3.117], [5.646, 2.706, 3.575], [5.135, 9.048, 7.803], [5.91, 5.379, 8.589], [4.791, 8.487, 1.46], [8.684, 8.219, 7.642]], "O": [[0.065, 9.341, 1.908], [3.327, 8.438, 5.852], [8.208, 6.501, 9.411], [9.336, 6.25, 6.497], [1.386, 6.429, 6.935], [2.705, 5.259, 9.856], [4.386, 7.005, 3.726], [6.126, 4.927, 2.519], [4.934, 0.271, 1.633], [6.628, 1.99, 5.808], [2.983, 4.244, 4.517], [6.977, 8.84, 9.09], [3.338, 9.567, 3.364], [5.504, 4.706, 5.173], [2.543, 4.956, 1.608], [8.103, 1.834, 9.742], [5.077, 10.212, 5.563], [1.294, 9.714, 9.849], [8.535, 5.815, 1.395], [3.252, 1.675, 3.642], [6.644, 6.853, 7.042], [8.989, 8.639, 3.32], [4.1, 9.517, 10.101], [6.99, 4.285, 10.466], [7.27, 6.69, 4.513], [2.489, 7.627, 0.599], [9.172, 8.246, 0.283], [1.048, 9.394, 7.129], [8.084, 4.343, 4.899], [0.396, 4.931, 4.609], [0.357, 6.36, 1.896], [9.117, 2.204, 4.478], [5.526, 2.463, 8.877], [10.569, 0.912, 0.282], [7.079, 9.293, 1.125], [1.893, 2.784, 0.015], [0.189, 4.072, 7.431], [4.092, 0.406, 7.853], [7.607, 4.262, 7.346], [1.024, 2.186, 5.394], [3.796, 5.049, 7.372], [0.14, 5.993, 10.189], [0.781, 7.935, 4.693], [8.642, 0.293, 1.808], [0.349, 10.621, 4.354], [4.149, 2.42, 6.257], [4.597, 3.066, 0.398], [2.227, 0.363, 1.264], [7.764, 9.44, 5.658], [6.021, 8.837, 3.525], [9.242, 2.02, 7.155], [1.165, 1.214, 7.95], [9.729, 3.163, 0.908], [6.81, 0.353, 7.508], [6.69, 0.671, 3.676], [3.128, 7.591, 8.529], [0.694, 2.469, 2.853], [9.519, 10.37, 8.469], [6.969, 1.944, 1.206], [6.118, 6.841, 0.287]]}}, "run_times": ["melt and quench on the learned potential PET-MAD-S 1.6 (with VASP's single points, to correct its pressure), 5 runs (100 atoms): 2,953 to 6,976 s each on 4 vCPUs (AMD EPYC, Intel Xeon).", "r²SCAN+rVV10 relaxation in VASP, 6 runs (100 atoms): 258 to 905 s each on 16 vCPUs (AMD EPYC, Intel Xeon).", "r²SCAN response to a field in VASP, 4 runs (100 atoms): 835 to 1,955 s each on 16 vCPUs (AMD EPYC, Intel Xeon).", "r²SCAN+rVV10 force constants in VASP, 4 runs (100 atoms): 545 to 997 s each on 16 vCPUs (AMD EPYC, Intel Xeon).", "r²SCAN+rVV10 elastic constants in VASP, 6 runs (100 atoms): 880 to 1,520 s each on 16 vCPUs (AMD EPYC, Intel Xeon).", "HSE06 levels in VASP, 4 runs (100 atoms): 129 to 681 s each on 16 vCPUs (AMD EPYC, Intel Xeon).", "r²SCAN optical spectrum in VASP, 4 runs (100 atoms): 625 to 1,635 s each on 16 vCPUs (AMD EPYC, Intel Xeon).", "melt and quench on the learned potential PET-MAD-S 1.6 (100 atoms): 7,031 s on 4 vCPUs (AMD EPYC)."]}